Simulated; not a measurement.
{"formula": "Zr3Co3Si", "space_group": "C2/m", "property": "orbital make-up of the electronic states", "method": {"name": "r²SCAN, with Löwdin's projections of the states", "program": "our DFT code", "known_error": "In our tests on 61 crystals, our DFT code and VASP agreed within 0.05 eV on a centre and 1 point on a share nine times in ten, but another choice of orbitals often changes a share by 10 to 60% of itself, and typically moves a centre by 0.1 eV, or by 0.3 for an early metal's d and 0.7 for a metal's p."}, "notes": ["Our DFT code projects the states on free atoms' orbitals, made orthogonal by Löwdin's method, and our own script averages over energy, so counts and shares are approximate.", "A shell's centre is the mean energy of the middle 80% of its filled states, over all its element's atoms, and its marks are the means around their 10% and 90% points. Its count includes its share of the bonds, so a formally empty shell has one too.", "Energies are from the Fermi level, and states are counted down to −12 eV, or −17 for Zr 4d and Si 3p. A shell may have gaps between its marks, so its centre is a mean and needn't be a level. Weight in a distant band can pull a mark far out, and the centre too.", "Densities of states are of both spins, and are converged to about 5%, except beside narrow peaks and in dips. Those at the Fermi level are averaged over about 0.1 eV, so beside a steep edge they take in its tail.", "The rest of the states lies in shells that aren't named, such as most elements' outer s, or in no orbital, as between the atoms. Most metals' empty p shells aren't projected on, so their neighbours' counts and shares take in part of that weight.", "The remaining notes are on the crystal's structure and ground state.", "r²SCAN puts the magnetic metals Cr, Fe and Co too low in energy beside many of their compounds, so one that has been made can seem unstable, most of all where that element is among its competing phases.", "r²SCAN can give a metal moments that are too large, or that the real one lacks, and can choose the wrong order."], "structure": {"cell": {"a": 9.945, "b": 3.296, "c": 14.219, "beta": 106.88}, "sites": [["Zr", "4i", -0.0065, 0, 0.3779], ["Zr", "4i", 0.108, 0, 0.9254], ["Zr", "4i", 0.232, 0, 0.2187], ["Co", "4i", 0.3415, 0, 0.4724], ["Co", "4i", 0.3848, 0, 0.9257], ["Co", "4i", 0.4909, 0, 0.7695], ["Si", "4i", 0.2867, 0, 0.6277]], "relaxed_in": "r²SCAN", "starting_structure": "a calculated one from the Alexandria database"}, "values": {"filled_shells": {"Zr 4d": {"electrons_per_atom": 3.2, "centre_eV": -2.18, "lower_mark_eV": -4.4, "upper_mark_eV": -0.5}, "Co 3d": {"electrons_per_atom": 7.8, "centre_eV": -2.14, "lower_mark_eV": -3.6, "upper_mark_eV": -0.9}, "Si 3p": {"electrons_per_atom": 3.1, "centre_eV": -3.71, "lower_mark_eV": -5.6, "upper_mark_eV": -1.1}}, "states_at_the_fermi_level_per_eV_per_atom": 0.6, "mean_states_per_eV_per_atom_in_ranges_from_the_fermi_level": {"−1.5 to 0 eV": 1.08, "−0.3 to 0 eV": 0.65, "0 to 0.3 eV": 0.65, "0 to 1.5 eV": 0.8}, "shares_at_the_fermi_level_percent": {"Zr 4d": 46, "Co 3d": 35, "Si 3p": 5, "the rest": 14}, "states_at_the_fermi_level_per_eV_per_atom_of_its_element": {"Zr 4d": 0.65, "Co 3d": 0.48, "Si 3p": 0.21}}, "ground_state": {"method": "r²SCAN", "program": "our DFT code", "energy_above_hull_meV_per_atom": 125, "magnetic_order": "antiferromagnetic"}, "notes_on_the_results": {"notes": ["Within 1.5 eV of the Fermi level the density of states, per eV and atom and averaged over about 0.1 eV, is highest (1.77) at −1.40 eV. Within 1.5 eV of the Fermi level it is lowest (0.59) at −0.55 eV."]}, "run_times": {"this_property": ["Our DFT code, r²SCAN single point with density of states (28 atoms, 132 k-points, 700-point k-mesh for the density of states, spin-polarised): 7.6 min on 16 vCPUs (Intel Xeon)."]}}